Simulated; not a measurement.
{"step": "AlH3(N(CH3)3)* → AlH3* + N(CH3)3*", "covered_by": "O*, 12 in the cell, or 10.7 a nm²", "face": "Mo(110)", "about": "Part of a network of reactions for the thermal atomic layer deposition of Mo on itself. The slab was cut from the crystal at rev-vdW-DF2's lattice (a = 3.149 Å), and is 6.7 Å thick, with its lowest 50% of atoms held. In rev-vdW-DF2's tests of this slab with Cl, CO and an adatom, a finer k-mesh than the energies' moved an energy of adsorption by up to 0.03 eV (1.5%), a wider cell (where the site was the same) by 0.02 eV (0.8%), and more held layers by 0.02 eV (0.9%), where the percentages are of those energies' mean size. ", "method": "Plane-wave PAW DFT in our DFT code. rev-vdW-DF2 made the structures and vibrations, from starts that learned potentials proposed, and r²SCAN+rVV10, optB88-vdW and RPBE are single points on those structures. optB88-vdW is close kin to rev-vdW-DF2, so their agreement shows little. RPBE has no dispersion, so it binds large fragments too weakly, to the slab and to each other. A star marks what is adsorbed. Energies are electronic, with no zero-point energy unless they say so. PET-MAD ran with D3 dispersion. The slab is Mo64, with its lowest 32 atoms held, in a cell of 1.12 nm² by 25 Å, with a dipole correction. Its k-mesh is 2×2 shifted for structures and 3×3 for energies, which are extrapolated from a Gaussian smearing of 0.2 eV. Each energy had a search for lower electronic states. rev-vdW-DF2's also tested for a magnet, and the other methods have spin only where it found one. In a bond or a structure the slab's atoms are marked (s) and the layer's (l), and z is from the slab's highest atom under the layer alone. Atoms count as bonded within 1.22 times the sum of their covalent radii plus 0.1 Å, and hollows of different stacking aren't told apart. Wavenumbers are with the slab held still, so by the reduced mass the stretch of a bond to one of its atoms is too low, by up to about half where that atom is much the lighter. The layer is held still too, so the stretch of a heavy atom's bond to one of its light atoms can be several times too low. The layer's copies are spectators, and whatever the equation names is added to them. Every structure has that same count, which stay whole on the slab but are arranged anew, and its energy is taken against the layer alone, as its own search arranged it, which needn't be the lowest way. What is added can squeeze the spectators into the rest of a small cell, which can cost more than on a wide face at this coverage. Only a metal atom that is added, bare or in a complex, may bond to spectators, and not if one of its ligands is their like. Any other bond to one counts as another species, and so as another step. Whether such a layer would form, or last at a process's temperature, isn't tested here. Each reactant and product is at its lowest found, in a cell of its own with the whole layer. But AlH3(N(CH3)3)* was sought by landing the free molecule, so a lower form may lie behind a barrier. A path may pass through such a form, and the values still count from the given one.", "the_layer_alone_in_rev-vdW-DF2": {"copies_by_their_bonds": {"O to 3 Mo": 11, "O to 4 Mo": 1}}, "search": "The learned potential PET-MAD began 36 scans and 80 guesses with the bonds half made, tried tops in 64 further arrangements of the spectators, and refined the lowest. A further search put DFT's top on the clean face among the spectators. DFT tried only the lowest few paths, and a lower one may exist. Moves between sites, of the spectators too, are taken to be faster than the step.", "known_errors": ["Against 15 barriers of small molecules on Ru, Rh, Ir and NiAl, derived from measurements (three are those of functionals that match molecular beams, one of them RPBE), the mean absolute error was 0.41 eV (46% of the mean size) in rev-vdW-DF2, 0.50 (55%) in r²SCAN+rVV10, 0.35 (39%) in optB88-vdW and 0.16 (18%) in RPBE. On average rev-vdW-DF2 put the 7 from the gas 0.56 eV (77%) too low, the 5 splittings on the surface 0.29 eV (31%) too low and the 3 recombinations 0.28 eV (22%) too high. In rev-vdW-DF2, 29 differences between them of over 0.2 eV (0.87 on average) were 58% off, and 86% had the right sign. So rev-vdW-DF2 missed our pass mark (0.2 eV and 25%, with differences under 50% off and 85% right in sign). RPBE met it. Trends between faces are barely tested. No measured case had a halogen, a precursor or a large ligand, or was on Mo or a silicide.", "In all 26 whole reactions that were checked against tabulated enthalpies (of metal halides, carbonyls and RuO₄), all four methods put the way from the gaseous precursor to the film too far uphill, by a mean 1.6 to 1.9 eV a molecule (47% to 57% of the mean size). Their spread doesn't show this error, and how it's shared among the steps is unknown.", "That check is of clean faces. Among spectators only two values were checked, water's binding among O on Ru and CO's barrier to burning among O on Rh (with 0.44 of a layer, against the measured 0.5), and the mean absolute error was 0.18 eV (20% of the mean size) in rev-vdW-DF2, 0.33 (37%) in r²SCAN+rVV10, 0.18 (21%) in optB88-vdW and 0.27 (30%) in RPBE. These are too few for a pass.", "A lower arrangement may exist. A fragment that is no step's reactant has seldom had such a start.", "Of 161 random states and tops on covered faces, a search twice as long from another seed found one lower by over 0.1 eV for 29 (18%), by 1.12 eV at most, and only a higher one for 25. It found one for 1 of the 2 that had none.", "In 14 random cases with no spin in the narrower cells, VASP's r²SCAN+rVV10 gave the saddles' heights over their two ends within 0.008 eV of this program's on average (1.0% of their mean size), and 0.04 eV at worst."], "outcome": "On the lowest proposed path DFT couldn't converge this step's saddle, so the barrier is only an estimate, which may be too high or too low. The top is no stationary point: DFT relaxed it with its reacting coordinates held where PET-MAD's path was highest, and with springs on any other bond within the adsorbate that was about to part. ", "top_above_the_reactants_eV": {"clean": {"rev-vdW-DF2": 1.39, "r²SCAN+rVV10": 1.5, "optB88-vdW": 1.38, "RPBE": 1.48}}, "top_above_the_free_molecule_eV": {"clean": {"rev-vdW-DF2": -2.15, "r²SCAN+rVV10": -2.45, "optB88-vdW": -2.04, "RPBE": -1.11}}, "entrance": "PET-MAD pressed the molecule through the layer onto the slab and lifted it off in several ways, and DFT relaxed only the highest point of the lowest one or two, with the height of its centre held and springs that keep its bonds from stretching far, which can raise it. A point whose layer then moved by over 0.8 Å is passed over, so the easiest way in may be lower. It lay 2.3 Å from the slab, and at -1.02 eV against the free molecule in rev-vdW-DF2. So no clear barrier over the gas was seen, but the potential may hide one further in. In rev-vdW-DF2 it takes 1.0 eV/Å to hold it there, so it's on a steep slope, and the top lies elsewhere. The layer moved by up to 0.3 Å in that relaxation, so a point further in may lie higher.", "in_rev-vdW-DF2": {"apart": {"AlH3(N(CH3)3)*": "Al to 3 Mo; H to 1 Mo (×2); H to 2 Mo"}, "at_the_top": {"bonds_to_the_slab_Å": {"Al1–Mo(s)": [2.53, 2.83, 2.96], "H15–Mo(s)": [1.82], "H16–Mo(s)": [1.93, 2.0]}, "own_bonds_Å": {"Al1–H15": 1.89, "Al1–H16": 1.9, "Al1–H17": 1.58}, "bader_charge_e": 0.17, "bader_charges_e": {"Al1": 1.77, "C2": 0.33, "N6": -0.97, "C7": 0.33, "C11": 0.34}, "work_function_eV": {"the_layer_alone": 5.94, "with_it": 5.22}, "wavenumbers_cm-1": "74i 41 49 57 78 102 125 146 251 270 278 287 349 403 413 417 437 469 510 698 812 1018 1020 1033 1070 1078 1080 1145 1154 1255 1259 1389 1390 1422 1425 1428 1430 1450 1453 1456 1504 1917 2845 2846 2856 2979 2980 2994 3026 3034 3061", "to_the_nearest_spectators_Å": ["H8–O(l) 2.46", "H16–O(l) 2.47", "H8–O(l) 2.57"]}}, "notes": ["Past the top further bonds part, to give AlH2* + N(CH3)3* + H*, so the path doesn't end at the equation's products."], "doubts": ["Some of these results are doubtful; see the notes after them."], "notes_on_the_results": {"doubts": ["In rev-vdW-DF2 1 of 6 starts of AlH3(N(CH3)3)* didn't stay as they were. The lowest of those became AlH2(N(CH3)3)* + H*, 0.28 eV below the given state, which may be short-lived.", "On PET-MAD 31 of 56 starts of AlH3(N(CH3)3)* broke up, so it may split where it reaches the slab, as most of those starts put it in a ready hole in the layer. Its state is only the lowest that stayed whole.", "In rev-vdW-DF2 1 of 3 starts of AlH3(N(CH3)3)* on the clean face didn't stay as they were. The lowest of those became AlH2(N(CH3)3)* + H*, 0.11 eV above the given state, which may be short-lived.", "On PET-MAD 71 of 112 starts of AlH3(N(CH3)3)* on the clean face broke up, so it may split as it lands. Its state is only the lowest that stayed whole."]}, "run_times": ["a search for a fragment's layers with the learned potential PET-MAD (89 atoms): 1,288 s on 16 vCPUs (AMD EPYC).", "anneals by molecular dynamics, and relaxations with a learned potential, and not DFT (76 atoms): 125 s on one shared H100.", "relaxations with a learned potential, and not DFT (76 atoms): 2 s on one shared H100.", "rev-vdW-DF2 relaxation of a slab in our DFT code, 5 runs (76 atoms): 40 to 76 s each on 16 vCPUs (AMD EPYC, Intel Xeon).", "rev-vdW-DF2 single point on a slab in our DFT code, with a search for lower electronic states, 4 runs (76 to 93 atoms): 20 to 1,118 s each on 16 vCPUs (AMD EPYC, Intel Xeon).", "a search for a fragment's poses with the learned potential PET-MAD (81 atoms): 736 s on 16 vCPUs (Intel Xeon).", "a search for a step's saddles with the learned potential PET-MAD, 3 runs (81 to 93 atoms): 1,506 to 4,190 s each on 16 vCPUs (AMD EPYC, Intel Xeon).", "a search for a fragment's poses among spectators with the learned potential PET-MAD (93 atoms): 842 s on 16 vCPUs (Intel Xeon).", "rev-vdW-DF2 search for a saddle and its ends in our DFT code, with the learned potential PET-MAD choosing the steps (93 atoms): 3,511 s on 16 vCPUs (AMD EPYC).", "r²SCAN+rVV10 single point on a slab in our DFT code, with a search for lower electronic states, 2 runs (76 to 93 atoms): 150 to 214 s each on 16 vCPUs (AMD EPYC).", "optB88-vdW single point on a slab in our DFT code, with a search for lower electronic states, 2 runs (76 to 93 atoms): 68 to 140 s each on 16 vCPUs (AMD EPYC, Intel Xeon).", "RPBE single point on a slab in our DFT code, with a search for lower electronic states, 2 runs (76 to 93 atoms): 35 to 50 s each on 16 vCPUs (AMD EPYC).", "rev-vdW-DF2 force constants of an adsorbate by finite differences in our DFT code, 3 runs (93 atoms): 1,168 to 2,010 s each on 16 vCPUs (Intel Xeon)."]}